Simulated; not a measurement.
{"formula": "HgSe", "space_group": "P3_221", "property": "point defect", "of": {"defect": "interstitial H"}, "method": {"name": "r²SCAN+rVV10 supercell at one k-point, searched from several starting structures in PBEsol, corrected for its size, and set against HSE06's band edges", "program": "VASP 6.6.1, with our DFT code for the band edges and the permittivity, and pydefect 0.10.1 for the correction", "known_error": "Hydrogen's levels were 0.07 eV from measured ones on average in eight semiconductors; formation energies were 0.5 eV off for Schottky and Frenkel pairs, nearly all in halides, and a like calculation of neutral oxygen vacancies was 0.8 eV off."}, "notes": ["Charges from +1 to −1 were calculated, in a supercell of 54 atoms whose images lie 12.3 Å apart. There, at one mean-value k-point, away from Γ, VASP relaxed ten defect structures with PBEsol, and then, with r²SCAN+rVV10, the best at each charge that the defect held. A relaxation stops, often at its first step in the second functional, once it is predicted to gain under 4 meV more in the first or 8 meV in the second, and that gain is counted. One that runs out of steps may have up to 50 meV left. The size correction (after Kumagai and Oba) uses a static permittivity of 20 to 29 by axis.", "H₂ is taken as no richer than at 1000 K and 1 bar, and all else is at 0 K.", "The remaining notes are on the crystal's structure and ground state.", "Without spin–orbit coupling, a narrow gap in r²SCAN+rVV10 of a compound of Sb, Te, Hg or Tl can be too wide as well as too narrow."], "caution": "Some of these results are doubtful; see the notes after them.", "values": {"host_band_gap_eV": 1.42, "stable_charges": [1, -1], "further_charges_may_be_stable": true, "transition_levels": [{"charges": "+1/-1", "above_valence_band_eV": 1.35, "below_conduction_band_eV": 0.07}], "formation_energy_with_fermi_level_at_valence_band_top_eV": {"+1": 0.45, "-1": 3.15}, "formation_energy_with_fermi_level_in_mid_gap_eV": 1.16, "growth_for_these_energies": {"favours_the_defect": "most", "chemical_potentials_from_elements_at_0_K_eV": {"H": -0.71}, "in_equilibrium_with": ["H₂ gas at 1000 K and 1 bar"]}}, "structure": {"cell": {"a": 4.299, "c": 9.793}, "sites": [["Hg", "3a", 0.3041, 0, "2/3"], ["Se", "3b", 0.4857, 0, "1/6"]], "relaxed_in": "r²SCAN+rVV10", "starting_structure": "a calculated one from the Materials Project"}, "ground_state": {"method": "r²SCAN+rVV10", "program": "our DFT code", "energy_above_hull_meV_per_atom": 0, "magnetic_order": "none"}, "notes_on_the_results": {"notes": ["Aligned by the mean electrostatic potential, HSE06's valence-band top lies 0.24 eV below r²SCAN+rVV10's, and its conduction-band bottom 0.16 eV above r²SCAN+rVV10's, whose gap is 1.02 eV with the supercell's settings. These values leave out spin–orbit coupling, which narrows the ground state's gap by 0.02 eV. Unless it is said below, a deep level stays put while those edges move, so its depth changes by that edge's shift.", "The level (+1/−1) takes more than one electron at once, but there the charge 0 lies 0.05 eV higher by a hydrogen-like estimate, so near that a negative U isn't shown.", "At a charge of +1, it has 1 Se at 1.49 Å. At a charge of −1, it has 1 Hg at 1.70 Å and 1 Se at 1.76 Å.", "The level (+1/−1) lies so near the conduction-band bottom that the charge −1 may not be stable. Only the nearest neighbours are listed, so longer bonds may be left out."]}, "run_times": {"this_property": ["Our DFT code, r²SCAN single point, 2 runs (6 atoms): 6 s (81 k-points) and 8 s (243 k-points) on 4 vCPUs.", "Our DFT code, r²SCAN single point with band energies, 5 runs (6 atoms): from 3 s (81 k-points, bands at 19 k-points) to 16 s (81 k-points, bands at 69 k-points) on 4 vCPUs, summing to 39 s.", "Our DFT code, HSE06 single point with band energies (6 atoms, 144 k-points, bands at 2 k-points): 47 s on 16 vCPUs (AMD EPYC).", "Our DFT code, r²SCAN DFPT Γ-point phonons, permittivity and Born charges with their ground state (6 atoms, 196 k-points, further k-points of its own for the field's response): 79 s on 4 vCPUs (AMD EPYC 9R45).", "pydefect, finite-size charge corrections, 10 runs: 2 s each on 4 vCPUs, summing to 20 s.", "Its runs, timed or not, include those on the perfect crystal, and any on an element, but not those behind its hull of competing phases."]}}